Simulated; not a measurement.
{"material": "amorphous Zr₃₃Ti₃₀Hf₂₃Al₁₄ oxide", "nominal_atomic_percent": {"Al": 4.78, "Hf": 7.85, "O": 65.87, "Ti": 10.24, "Zr": 11.26}, "how_its_cells_were_made": "The learned potential PET-MAD-S 1.6 cooled 6 melts of about 98 atoms (starting temperature 3600 to 4300 K) at 80 to 95 K/ps, with its pressure corrected to DFT's, to 45% of their starting temperature, and then to 300 K in a few ps. VASP, in r²SCAN+rVV10 without spin, then relaxed each glass's atoms and volume at 0 K. Springs kept the hot anions from pairing. So fast a quench leaves more disorder than a real glass has, and the composition may really crystallise or unmix.", "cells": 6, "density": {"method": "The volume that VASP's r²SCAN+rVV10 gave after the learned potential's quench.", "known_error": "It was 4% from the measured density (root mean square) in 45 oxide glasses and dense films.", "g_per_cm3": 5.7}, "thermal_conductivity": {"method": "Calculated by the harmonic theory of Allen and Feldman, in r²SCAN+rVV10 without spin, by our plane-wave PAW DFT code. That relaxed each cell's atoms again at its volume, to 0.003 eV/Å, and found its force constants by perturbation theory, at 500 eV and Γ. They were interpolated to 4×4×4 wavevectors, with the long-ranged forces of the Born charges. A mode's diffusivity sums its couplings to the others by the heat flux, and we gave that sum's delta function a Gaussian's standard deviation of 1.2 to 1.3 meV, which is four spacings of the lower half of the modes. The modes have Bose–Einstein statistics, and the structure is frozen at every temperature. Anharmonicity, the long free paths of sound waves, any electrons' heat and a film's interfaces are left out.", "known_error": "It usually reads low, and it failed its check on films. For about 55 bulk oxide glasses at room temperature, it gave a median 0.8 of the measured value, and 0.65 to 1.1 for eight in ten. About a quarter of those were measured as diffusivities, which we multiplied by our own heat capacities. For 19 oxide and nitride films the median was 0.8 too, but that range was 0.5 to 1.6, and it predicted the changes between one laboratory's films no better than assuming none. In–Zn and In–Ga–Zn oxides read 0.45 to 0.75, and no oxide of Hf or Zr could be checked. Other temperatures are nearly unchecked, and the cold values can be much lower still, as Si₃N₄'s was at 100 K.", "numerical_tests": "In tests on three to fourteen oxide cells each, other k-points, a higher cutoff or HSE06 moved the value at 300 K by under 2%. Twice the atoms moved Al₂O₃'s by 2%, and SiO₂'s by −1 ± 8%. VASP's force constants, with our own sum, agreed within 3% in two cells.", "cautions": ["Some of these results are doubtful; see the notes after them."], "at_300_k_w_per_m_k": 0.973, "its_standard_error_over_the_cells": 0.01, "by_cell_at_300_k_w_per_m_k": {"1": 0.945, "2": 0.966, "3": 1.0, "4": 1.01, "5": 1.0, "6": 0.92}, "thermal_diffusivity_at_300_k_mm2_per_s": 0.383, "by_temperature_w_per_m_k": {"100 K": 0.43, "150 K": 0.629, "200 K": 0.781, "250 K": 0.892, "300 K": 0.973, "400 K": 1.08, "500 K": 1.13, "600 K": 1.17}, "notes_on_the_results": {"cautions": ["In cell 5, some interpolated modes away from Γ are imaginary, and are left out."]}}, "minimum_thermal_conductivity": {"method": "Cahill and Pohl's formula, for comparison, with the speeds of sound from Voigt's averages of VASP's r²SCAN+rVV10 elastic constants. For those a learned potential proposed how the ions follow a strain.", "known_error": "For about 75 oxides and nitrides, the value at 300 K was a median 1.0 times the measured one, and 0.7 to 1.6 for eight in ten. Such cells' Young's moduli average about a fifth under the measured ones, so the speeds are probably a tenth low.", "longitudinal_and_transverse_speeds_km_per_s": [5.7, 3.01], "at_300_k_w_per_m_k": 1.1, "at_high_temperature_w_per_m_k": 1.2}, "thermodynamics": {"method": "Our harmonic sums over the same r²SCAN+rVV10 modes of our DFT code, at constant volume.", "known_error": "They weren't checked against measurements. They leave out anharmonicity, expansion, the glass transition and the configurational entropy.", "heat_capacity_j_per_g_k": {"100 K": 0.165, "150 K": 0.262, "200 K": 0.341, "250 K": 0.401, "300 K": 0.445, "400 K": 0.502, "500 K": 0.535, "600 K": 0.555}, "vibrational_entropy_at_300_k_j_per_k_and_mole_of_atoms": 17.8, "zero_point_energy_mev_per_atom": 73.3}, "vibrations": {"method": "Our sums over the same harmonic r²SCAN+rVV10 modes and Allen–Feldman diffusivities of our DFT code, with the cells pooled. A participation ratio is 1 where all atoms share a mode's energy equally.", "known_error": "They weren't checked against measurements. In four cells of various glasses, VASP's wavenumbers agreed within about 5 cm⁻¹ (root mean square). So small a cell describes the lowest band poorly, and overstates a localised mode's participation ratio.", "columns": ["per cent of the modes", "their mean diffusivity in mm²/s", "per cent of the conductivity at 300 K", "their mean participation ratio at Γ", "per cent of the infrared intensity at Γ, by the Born charges of every cell"], "by_wavenumber_per_cm": {"0 to 50": [1.1, 1.126, 4.4, 0.16, 0.1], "50 to 100": [5.2, 0.584, 10.7, 0.21, 0.6], "100 to 150": [7.8, 0.448, 12.1, 0.27, 1.3], "150 to 200": [8.2, 0.416, 11.4, 0.36, 2.7], "200 to 250": [8.3, 0.381, 10.2, 0.42, 5.0], "250 to 300": [8.4, 0.358, 9.3, 0.43, 8.7], "300 to 350": [7.9, 0.339, 7.8, 0.45, 10.9], "350 to 400": [7.4, 0.336, 6.8, 0.42, 11.5], "400 to 450": [7.5, 0.329, 6.3, 0.41, 11.1], "450 to 500": [7.4, 0.325, 5.7, 0.38, 10.4], "500 to 550": [6.5, 0.299, 4.2, 0.36, 10.1], "550 to 600": [5.3, 0.293, 3.1, 0.32, 7.3], "600 to 650": [4.3, 0.31, 2.4, 0.31, 6.3], "650 to 700": [3.5, 0.335, 1.9, 0.3, 4.1], "700 to 750": [3.4, 0.305, 1.5, 0.28, 3.3], "750 to 800": [3.3, 0.27, 1.1, 0.23, 2.2], "800 to 850": [2.4, 0.265, 0.7, 0.17, 2.1], "850 to 900": [1.4, 0.193, 0.3, 0.09, 1.4], "900 to 950": [0.4, 0.219, 0.1, 0.04, 0.7], "950 to 1000": [0.2, 0.057, 0.0, 0.02, 0.2]}}, "dielectric_response": {"method": "Perturbation theory in r²SCAN+rVV10 by our DFT code, on a shifted 2×2×2 mesh, with the ions' part from the harmonic modes at Γ. One soft mode can dominate that part in a cell, so these are medians over every cell.", "known_error": "These weren't themselves checked against measurements. In 356 oxide cells both constants were a median 2% above those of a method in VASP, whose static constant erred by about 25% against measured oxides. That one was 1.6 to 1.8 times too high for five of nine films with much La or Zr, and only 0.4 to 0.6 of the four highest measured constants, those of Nb₂O₅, SrTa₂O₆, LaLuO₃ and a bismuth borate.", "electronic_dielectric_constant": 4.55, "static_dielectric_constant": 20.3, "mean_born_charges_e": {"Al": 3.11, "Hf": 5.09, "O": -2.47, "Ti": 4.74, "Zr": 5.23}}, "run_times": ["r²SCAN+rVV10 relaxation, perturbation theory with a field and Allen–Feldman sums in our DFT code, 6 runs (97 to 99 atoms): 515 to 669 s each on 16 vCPUs (AMD EPYC, Intel Xeon)."]}